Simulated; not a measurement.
{"formula": "PbVO3Cl", "space_group": "Pnma", "property": "one free layer's structure and bands, and the energy to peel it off the crystal", "method": {"name": "r²SCAN+rVV10, with HSE06 for the gap that is marked so", "program": "dft", "known_error": "In our tests its exfoliation energies lay within the wide scatter of measurements for three crystals and 35% under the one measurement for a fourth, the gaps of 11 monolayers were on average a fifth narrower than tunnelling spectra give on a substrate (which itself narrows them), and the ionisation energies of three dichalcogenides were within 0.15 eV of the usual values on a substrate, so that with the narrow gaps their affinities came out 0.4 to 0.6 eV too large, while wide-gap BN's ionisation energy was 1.5 eV too small. Those tests were all without HSE06."}, "notes": ["X lies along the layer's a, and Y along its b.", "The layer's other figures leave out spin–orbit coupling.", "The layer was relaxed with about 14 Å of vacuum between its images, keeping its symmetry, and wasn't tested for distortions or unstable vibrations. Its cell is converged to about 0.3% by its stress, with any steps made between relaxations in fixed cells.", "The space group and the ground state are the bulk crystal's, as are the sizes of the errors in the later notes, though their warnings about the method hold for the layer too.", "The remaining notes are on the crystal's structure and ground state.", "In our tests on thirteen oxides of pentavalent V, the gap in r²SCAN was from 13% narrower than the measured one to 30% wider, and more often wider."], "caution": "Some of these results are doubtful; see the notes after them.", "values": {"exfoliation_energy_meV_per_Å2": 38.6, "exfoliation_energy_meV_per_atom": 120, "exfoliation_energy_without_relaxing_the_layer_meV_per_Å2": 47.3, "layer_band_gap_eV": 2.57, "layer_gap_is_direct": false, "layer_least_direct_gap_eV": 2.83, "layer_valence_top_at": "a point 0.6 of the way from Γ to X", "layer_conduction_bottom_at": "Y", "layer_band_gap_hse06_eV": 3.5, "layer_band_gap_with_spin_orbit_eV": 2.53, "layer_ionisation_energy_eV": 6.58, "layer_electron_affinity_eV": 4.01, "layer_magnetic_order": "none", "layer_thickness_between_outermost_nuclei_Å": 3.02, "layer_strain_when_freed_percent": {"least": 0.6, "greatest": 1.6}, "layer_spacing_in_the_crystal_Å": 5.01, "shortest_contact_between_layers_Å": 3.13}, "structure": {"free_layer": {"layer_group_in_its_standard_setting": "p2_1/m11", "cell": {"a": 5.333, "b": 7.136, "gamma": 90.0}, "columns": ["element", "x", "y", "height_Å"], "atoms": [["Pb", 0.25, 0.39, -1.509], ["Pb", 0.75, 0.61, 1.509], ["V", 0.25, 0.9298, -0.255], ["V", 0.75, 0.0702, 0.255], ["O", 0.25, 0.7698, -1.376], ["O", 0.0114, 0.1196, -0.839], ["O", 0.4886, 0.1196, -0.839], ["O", 0.5114, 0.8804, 0.839], ["O", 0.9886, 0.8804, 0.839], ["O", 0.75, 0.2302, 1.376], ["Cl", 0.75, 0.5487, -1.141], ["Cl", 0.25, 0.4513, 1.141]], "relaxed_in": "r²SCAN+rVV10"}, "bulk_crystal": {"cell": {"a": 10.026, "b": 5.247, "c": 7.093}, "sites": [["Pb", "4c", 0.1743, 0.25, 0.1051], ["V", "4c", 0.0287, 0.25, 0.5684], ["O", "4c", 0.1404, 0.25, 0.7313], ["O", "8d", 0.0894, 0.0061, 0.3875], ["Cl", "4c", 0.3951, 0.25, 0.4461]], "relaxed_in": "r²SCAN+rVV10", "starting_structure": "a measured one from the Crystallography Open Database"}}, "ground_state": {"method": "r²SCAN+rVV10", "program": "dft", "energy_above_hull_meV_per_atom": 0, "magnetic_order": "none"}, "notes_on_the_results": {"notes": ["Where the edges lie is less sure than the gap, since other valleys may come close.", "In HSE06, by the DFT code, at the same positions and without spin–orbit coupling, the layer's gap is 3.50 eV, indirect by 0.29 eV. The crystal's gap in HSE06 is 3.18 eV.", "In the DFT code's r²SCAN+rVV10, the layer's gap is 2.53 eV with spin–orbit coupling and 2.57 eV without.", "The shortest contact between the crystal's layers is Pb–O, which may be partly a chemical bond, unlike those in the van der Waals crystals of our tests."]}, "run_times": {"this_property": ["r²SCAN+rVV10 single point, 5 runs: from 13 s (12 atoms, 20 k-points, cell with vacuum) to 50 s (24 atoms, 60 k-points) on 4 vCPUs (AMD EPYC), summing to 2.6 min.", "r²SCAN+rVV10 single point, 3 runs (24 atoms, 60 k-points): 15 to 18 s each on 16 vCPUs (AMD EPYC), summing to 49 s.", "r²SCAN+rVV10 relaxation in a fixed cell, 4 runs (12 atoms, 20 k-points, cell with vacuum): from 10 s (6 steps) to 13 s (8 steps) on 16 vCPUs (AMD EPYC), summing to 46 s.", "r²SCAN+rVV10 single point, 2 runs (12 atoms, cell with vacuum): 11 s (12 k-points) and 22 s (20 k-points) on 4 vCPUs (AMD EPYC).", "r²SCAN+rVV10 single point with band energies, 6 runs (12 atoms, cell with vacuum): from 9 s (16 k-points, bands at 38 k-points) to 13 s (20 k-points, bands at 44 k-points) on 16 vCPUs (AMD EPYC), summing to 64 s.", "HSE06 single point with band energies (12 atoms, 18 k-points, bands at 4 k-points, cell with vacuum): 23 s on 32 vCPUs (AMD EPYC).", "HSE06 single point with band energies (24 atoms, 32 k-points, bands at 1 k-point): 42 s on 16 vCPUs (AMD EPYC).", "r²SCAN+rVV10+SOC single point with band energies (12 atoms, 12 k-points, bands at 14 k-points, cell with vacuum): 17 s on 16 vCPUs (AMD EPYC).", "Together these used 83 vCPU-minutes."]}}